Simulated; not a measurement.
{"material": "amorphous Ge₂₀As₁₇Si₁₅S₄₈", "family": "selector and phase-change alloys", "design": {"base": "S", "second": "Ge", "second_percent": 20, "third": "As", "third_percent": 17, "fourth": "Si", "fourth_percent": 15}, "nominal_atomic_percent": {"As": 17.0, "Ge": 20.0, "S": 48.0, "Si": 15.0}, "method": "One cell of this glass, which learned potentials quenched from the melt and DFT then relaxed. One cell's values scatter about the glass's. The melts were cooled under a load, which was chosen to bring six trial glasses near their measured densities. So fast a quench leaves more disorder than a real glass has, and the composition may really crystallise or unmix. VASP then calculated the cells in r²SCAN+rVV10 at one k-point, without spin. A cell counts as relaxed if no force is over 0.15 eV/Å. A learned potential proposes how the ions follow a strain or a field, and directions in which it slides are pinned. That can leave one cell's modulus a fifth too high. The moduli are Voigt's averages, an upper bound. Neighbours are counted within 0.4 Å of the sum of their covalent radii but not across four-membered rings, and their means are over the atoms. The mean bond length averages each kind of bond's median. The formation energy is from the elements' crystals and molecules, whose runs had their own cutoff and k-meshes, with no correction. The electrons' responses are plain r²SCAN's. The spectrum is of independent electrons on a finer mesh, with the empty bands raised by HSE06's shift. Tauc's line is fitted where α is 100,000 to 400,000 per cm. The index is at 1550 nm, from that spectrum alone. The index leaves out the defects' absorption, below the Tauc gap or under 0.25 eV in r²SCAN. A nearly gapless cell's index can be a fifth from the others'.", "check_against_measurements": {"summary": "Against measurements on chalcogenide films and glasses, this method's mean error, and its root-mean-square error in a change, were: density 3% low and 4% (32 cases, and 1 with no value); Young's modulus 14% low and 20% (32 cases); index 7% high and 11% (18 cases); dielectric constant κ 4% high and 24% (8 cases, and 2 with no value); Tauc gap 22% low and 29% (27 cases). Over amorphous materials of all sorts, they were 1% high and 2% for 50 bond lengths, and 1% high and 13% for 53 coordination numbers. Between like materials the Tauc gap did no better than predicting no change. There were too few cases to judge dielectric constant κ. No formation energy or thermal conductivity was compared.", "properties": {"density": {"bar": "met", "least_change_taken_as_resolved": "10%"}, "Young's modulus": {"bar": "missed, with an error in a change of 20%, against a bar of 13% and 44% for predicting no change", "least_change_taken_as_resolved": "22%"}, "refractive index": {"bar": "missed, with an error in a change of 11%, against a bar of 3.5% and 22% for predicting no change", "least_change_taken_as_resolved": "13%"}, "mean bond length": {"bar": "missed, with an error in a change of 2.7% among films, against a bar of 2% and 22% for predicting no change", "least_change_taken_as_resolved": "4%"}, "mean coordination number": {"bar": "missed, with an error in a change of 13% (15% among films), against a bar of 10% and 69% for predicting no change", "least_change_taken_as_resolved": "17%"}}, "failed": {"Tauc gap, between like materials": "an error in a change of 29%, against a bar of 9% and 24% for predicting no change"}}, "atoms_in_the_cell": {"As": 18, "Ge": 20, "S": 49, "Si": 15}, "density_g_per_cm3": 3.008, "youngs_modulus_gpa": 17.376, "mean_coordination": 2.804, "mean_bond_length_angstrom": 2.296, "formation_energy_ev_per_atom": -0.325, "static_dielectric_constant": 10.646, "refractive_index": 2.517, "tauc_gap_ev": 1.658, "bulk_modulus_gpa": 9.826, "shear_modulus_gpa": 7.208, "electronic_dielectric_constant": 6.396, "hse06_gap_between_levels_at_gamma_ev": 0.869, "failures": [], "structure_from_the_learned_potential": {"cubic_cell_side_angstrom": 13.909, "positions_angstrom": {"As": [[11.315, 12.631, 12.992], [13.025, 2.693, 10.37], [6.227, 0.832, 3.579], [5.084, 11.654, 7.595], [13.678, 0.303, 10.525], [11.842, 2.467, 13.71], [8.655, 0.326, 3.374], [11.275, 13.758, 10.836], [12.735, 0.214, 0.407], [6.418, 11.389, 1.6], [10.829, 2.207, 11.458], [13.662, 3.733, 12.52], [9.048, 2.297, 1.937], [7.394, 12.906, 11.888], [9.16, 13.712, 13.464], [0.755, 13.776, 12.794], [6.073, 1.568, 0.003], [6.642, 2.809, 2.099]], "Ge": [[13.679, 7.488, 3.306], [6.834, 13.393, 8.036], [9.92, 4.082, 3.637], [6.282, 11.064, 13.086], [9.528, 9.099, 8.489], [8.224, 8.933, 4.285], [1.262, 12.988, 4.091], [3.32, 1.707, 2.468], [6.892, 5.211, 10.915], [8.38, 7.91, 6.629], [3.431, 0.807, 8.077], [5.387, 13.609, 1.546], [12.161, 12.371, 6.971], [1.503, 2.164, 13.227], [8.799, 8.637, 10.773], [6.931, 8.748, 12.371], [3.486, 6.849, 12.931], [8.61, 12.488, 1.638], [7.845, 11.909, 9.673], [3.949, 2.824, 13.506]], "S": [[0.814, 2.812, 6.986], [5.526, 7.231, 11.491], [2.683, 8.934, 11.259], [6.897, 6.595, 7.879], [6.992, 3.646, 5.927], [12.023, 4.605, 2.818], [10.473, 9.558, 11.932], [11.612, 8.271, 8.746], [3.05, 11.586, 4.669], [11.52, 12.613, 4.72], [2.643, 1.114, 4.637], [1.106, 2.575, 1.585], [10.881, 5.684, 13.619], [0.94, 6.324, 1.308], [3.512, 7.758, 8.287], [13.503, 10.677, 10.482], [3.843, 4.675, 0.966], [10.18, 10.993, 2.091], [3.145, 13.506, 1.574], [8.785, 3.549, 8.613], [9.734, 6.046, 6.311], [7.559, 4.492, 13.076], [0.871, 9.604, 6.592], [9.021, 5.955, 2.613], [3.155, 8.097, 4.802], [3.714, 12.649, 9.085], [9.131, 6.402, 10.974], [4.153, 11.687, 12.64], [2.552, 1.653, 10.139], [6.289, 10.349, 9.072], [1.045, 10.309, 13.698], [0.536, 9.766, 3.058], [8.093, 11.277, 4.886], [13.188, 1.826, 4.35], [11.93, 8.045, 1.875], [10.531, 9.124, 4.941], [4.012, 4.275, 8.182], [9.783, 11.329, 8.68], [1.044, 6.118, 6.999], [4.099, 8.61, 0.503], [1.998, 4.515, 4.126], [11.709, 0.832, 7.518], [13.352, 7.679, 11.739], [8.037, 7.85, 0.201], [5.997, 1.449, 8.795], [1.745, 5.216, 10.297], [4.668, 3.831, 11.58], [0.562, 13.233, 6.49], [8.341, 0.457, 6.705]], "Si": [[13.412, 1.193, 6.416], [3.194, 3.645, 10.053], [2.131, 7.929, 6.654], [7.531, 2.268, 7.454], [2.577, 5.861, 8.434], [1.166, 2.692, 4.877], [0.666, 9.404, 11.812], [1.871, 9.832, 4.658], [12.097, 9.046, 10.653], [1.885, 4.62, 1.946], [10.137, 11.094, 4.277], [8.88, 6.125, 13.133], [10.994, 6.169, 1.819], [8.113, 5.023, 7.184], [3.082, 9.937, 13.151]]}}, "structure_relaxed_by_dft": {"cubic_cell_side_angstrom": 13.831, "positions_angstrom": {"As": [[11.24, 12.442, 12.906], [12.872, 2.713, 10.263], [6.129, 0.724, 3.695], [5.014, 11.444, 7.589], [13.542, 0.287, 10.382], [11.804, 2.355, 13.644], [8.547, 0.268, 3.456], [11.16, 13.623, 10.771], [12.726, 0.101, 0.355], [6.371, 11.259, 1.626], [10.695, 2.128, 11.428], [13.536, 3.672, 12.42], [8.889, 2.25, 2.015], [7.352, 12.874, 11.857], [9.141, 13.611, 13.424], [0.738, 13.668, 12.593], [6.09, 1.501, 0.097], [6.478, 2.765, 2.247]], "Ge": [[13.649, 7.562, 3.313], [6.797, 13.227, 7.96], [9.825, 4.138, 3.386], [6.243, 10.992, 13.017], [9.482, 9.016, 8.366], [8.21, 8.941, 4.209], [1.287, 13.04, 4.09], [3.285, 1.731, 2.392], [6.8, 5.115, 10.851], [8.261, 7.84, 6.534], [3.33, 0.703, 7.974], [5.316, 13.478, 1.606], [12.1, 12.439, 7.029], [1.504, 2.126, 13.079], [8.697, 8.52, 10.636], [6.834, 8.672, 12.242], [3.346, 6.788, 12.894], [8.538, 12.402, 1.662], [7.82, 11.81, 9.641], [3.953, 2.757, 13.409]], "S": [[0.83, 2.925, 6.938], [5.422, 7.112, 11.442], [2.633, 8.919, 11.188], [6.837, 6.507, 7.835], [6.94, 3.565, 5.851], [11.937, 4.677, 2.864], [10.353, 9.466, 11.834], [11.544, 8.129, 8.691], [3.112, 11.65, 4.656], [11.511, 12.558, 4.743], [2.696, 1.22, 4.615], [1.094, 2.592, 1.548], [10.818, 5.657, 13.557], [0.897, 6.297, 1.248], [3.616, 7.715, 8.273], [13.357, 10.623, 10.413], [3.852, 4.687, 0.875], [10.159, 10.961, 2.139], [3.056, 13.433, 1.554], [8.726, 3.481, 8.55], [9.636, 5.96, 6.183], [7.493, 4.432, 13.039], [1.004, 9.662, 6.648], [8.941, 6.022, 2.567], [3.237, 8.15, 4.806], [3.728, 12.527, 9.082], [9.09, 6.282, 10.885], [4.118, 11.645, 12.615], [2.433, 1.62, 10.004], [6.246, 10.22, 9.101], [1.0, 10.281, 13.633], [0.598, 9.821, 3.114], [8.099, 11.247, 4.972], [13.171, 1.889, 4.3], [11.9, 8.108, 1.83], [10.522, 9.064, 4.943], [4.028, 4.222, 8.093], [9.783, 11.247, 8.672], [1.105, 6.163, 6.969], [4.032, 8.548, 0.522], [2.015, 4.581, 4.047], [11.621, 0.997, 7.441], [13.26, 7.633, 11.69], [8.002, 7.816, 0.148], [5.913, 1.374, 8.656], [1.819, 5.18, 10.262], [4.745, 3.573, 11.428], [0.587, 13.271, 6.535], [8.387, 0.41, 6.729]], "Si": [[13.361, 1.303, 6.388], [3.2, 3.572, 9.946], [2.227, 7.955, 6.666], [7.484, 2.2, 7.39], [2.635, 5.838, 8.394], [1.205, 2.774, 4.845], [0.622, 9.376, 11.746], [1.962, 9.882, 4.702], [11.993, 8.96, 10.581], [1.898, 4.619, 1.869], [10.128, 11.043, 4.328], [8.81, 6.068, 13.031], [10.953, 6.263, 1.779], [8.052, 4.941, 7.119], [3.033, 9.887, 13.089]]}}, "run_times": ["melt and quench on a learned NEP in LAMMPS, and an anneal on PET-MAD-S 1.6, 6 runs (98 to 102 atoms): 1,114 to 1,466 s each on 4 vCPUs (AMD EPYC).", "r²SCAN+rVV10 relaxation in VASP, 6 runs (98 to 102 atoms): 384 to 1,855 s each on 16 vCPUs (AMD EPYC, Intel Xeon).", "r²SCAN response to a field in VASP, 4 runs (98 to 102 atoms): 2,203 to 6,663 s each on 16 vCPUs (AMD EPYC).", "r²SCAN+rVV10 elastic constants in VASP, 6 runs (98 to 102 atoms): 806 to 1,171 s each on 16 vCPUs (AMD EPYC).", "HSE06 levels in VASP, 4 runs (98 to 102 atoms): 146 to 251 s each on 16 vCPUs (AMD EPYC).", "r²SCAN optical spectrum in VASP, 4 runs (98 to 102 atoms): 332 to 810 s each on 16 vCPUs (AMD EPYC, Intel Xeon).", "r²SCAN+rVV10 force constants in VASP, 3 runs (98 to 102 atoms): 481 to 758 s each on 16 vCPUs (AMD EPYC, Intel Xeon)."]}